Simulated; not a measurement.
{"material": "HfO2 with Ca on 3.12% of the cation sites and compensating vacancies on 1.56% of the O sites, as a (111) film at -3% biaxial strain", "series": ["Fluorite oxides with 1 Ca on cation sites and 1 anion vacancy, in a cell of 32 formula units, as a (111) film at -3% strain: the host changes", "HfO2 with 1 X on cation sites and 1 anion vacancy, in a cell of 32 formula units, as a (111) film at -3% strain: the element X changes", "HfO2 with 1 Ca on cation sites and 1 anion vacancy, in a cell of 32 formula units, as a (111) film: the strain changes"], "method": "Plane-wave PAW DFT in our DFT code, with static nuclei, in a neutral periodic cell of 32 formula units, Hf31CaO63. Structures were searched with the learned potential PET-MAD, which also proposed the steps, and relaxed on r²SCAN+rVV10's forces at the k-point (¼, ¼, ¼). Values in r²SCAN, PBEsol and LDA are each relaxed again in that functional, on its own lattice, and HSE06's are single points on the r²SCAN+rVV10 structures. Energies, gaps and charges are taken on four k-points that include Γ, after a search for lower electronic states, which also tries spin in the main method, and in the others if the gap is narrow. A gap is between the last filled and the first empty level there, a defect's included. The smooth cutoff is centred at 570 eV, or 510 eV in HSE06. The film is a bulk cell with no surfaces, whose plane is held at this strain from the same composition's stress-free polar phase (positive is tensile). It can stretch and shear out of that plane. The polar phase's long axis is a, its polar and spacer layers alternate along b, and its polar axis is c. Space groups are those of the pure oxides. The starting state was tested for a plateau by relaxing its atoms further, towards 0.001 eV/Å, and then its cell if they moved, and any fall of over 0.5 meV per formula unit was kept. The reversed states and any minimum on a route weren't tested so. The cations are in one fixed quasi-random arrangement. Coordinations are Hoppe's effective ones, with their weighted bond lengths. The dopants' and vacancies' sites aren't searched again in the reversed state, so it can differ in energy. Uniform reversal is a climbing elastic band on which the rows of anions along c are held in step, as is the ions' net shift along a and b. The atoms are otherwise free. A barrier is its top over the starting state. That top wasn't tested for a second unstable direction, so a lower way may lie beside it. The polarisation is half the charge that a reversal moves along c, by Berry phases. Those phases, and the images' and the reversed state's energies, are at (¼, ¼, ¼). The steepest slope is the field along c at which the band's own path would run downhill throughout. Nothing is relaxed in a field, so it only estimates the intrinsic coercive field. Real films switch by nuclei and moving walls, at lower fields. The free path holds no atoms, and its barrier depends on the cell's size. It was searched with PET-MAD, on which its way between the saddles rests. The other methods have only the saddle that is highest in the main one.", "known_errors": ["The checks against measurements give mean differences, for r²SCAN+rVV10 unless another method is named. Our marks were set beforehand. A value's is in brackets, and changes between compositions or stresses have to be within 50% of their size, with 80% going the right way.", "The polarisation by the tetragonal route, against spontaneous ones inferred from Y-doped HfO2 films: 12% off on 3 values (mark 20%). This met our marks.", "That polarisation, against √3 times the remanent one of (111) HfO2 films with Ce, Y or Zr: 2.1 times as large on 5 values (mark 20%); the changes are 46% off; 2 of 2 go the right way. This missed our marks. A remanent value counts only the part of a film that is polar and switches.", "The steepest slope of a uniform reversal's energy against its polarisation, on the route where it's least, against the coercive fields along c of (111) HfO2 films with Ce, Y or Zr: 7.7 times as large on 5 values (mark 50%). This missed our marks. Films switch by nuclei and moving walls.", "Barriers have no measured values. Other dopants weren't checked, nor the effects of vacancies or strain.", "VASP's r²SCAN+rVV10 differs by 4% on 22 barriers (of 74 meV per formula unit on average).", "In undoped crystals, on 24 barriers (of 106 meV per formula unit on average), the differences from the RPA are 5% for r²SCAN+rVV10, 7% for r²SCAN, 5% for PBEsol, 9% for LDA and 12% for HSE06.", "The free path is searched twice, the second time harder, and the lower sound one is kept. ", "Our DFT code warns that the Berry phases' mesh is coarse, but 2×2×4 k-points changed 15 polarisations by 0.3% at most.", "Another quasi-random arrangement of the dopants changed 48 uniform barriers by 11% on average, and 37 meV per formula unit at most."], "doubts": ["Some of these results are doubtful; see the notes after them."], "starting_state": {"r²SCAN+rVV10": {"a_b_c_A": [5.168, 4.972, 5.017], "angles_deg": [87.6, 87.8, 87.9], "volume_per_cation_site_A3": 32.16, "by_element": {"Ca": {"coordination": 5.9, "bond_A": 2.268, "bader_charge_e": 1.57}, "Hf": {"coordination": 6.7, "bond_A": 2.106, "bader_charge_e": 2.72}, "O": {"coordination": 3.4, "bond_A": 2.108, "bader_charge_e": -1.36}}, "mean_anion_shifts_from_fluorite_A": {"tetragonal_along_a": 0.336, "polar_along_c": 0.29, "antipolar_along_c": 0.289}, "mean_stress_in_the_plane_GPa": -13.2}, "gap_eV": {"r²SCAN+rVV10": 4.12, "HSE06": 5.3}}, "uniform_reversal": {"by the tetragonal structure": {"motion": "The threefold oxygens go back through their fluorite sites, and the same layers end polar.", "barrier_meV_per_formula_unit": {"r²SCAN+rVV10": 47.3, "HSE06": 32.5}, "HSE06_along_the_band": {"about": "The r²SCAN+rVV10 top is image 11, where the start is 0. HSE06 was run on each inner image whose r²SCAN+rVV10 energy over the start is positive and exceeds 80% of HSE06's at that top, and its highest counts as its top. Its own path wasn't relaxed.", "energy_by_image_meV_per_formula_unit": {"2": 14.7, "3": 19.8, "4": 9.3, "10": 21.1, "11": 32.5, "12": 32.2, "13": 27.3, "the band's end": 26.1}}, "polarisation_uC_per_cm2": {"r²SCAN+rVV10": 54.2, "r²SCAN": 52.0, "PBEsol": 54.1, "LDA": 56.3}, "steepest_slope_as_a_field_there_and_back_MV_per_cm": {"r²SCAN+rVV10": [13.5, 13.3], "PBEsol": [17.3, 16.9], "LDA": [10.0, 7.4]}, "reversed_state's_energy_meV_per_formula_unit": {"r²SCAN+rVV10": 27.7, "r²SCAN": 26.5, "PBEsol": 25.0, "LDA": 26.1}, "no_field": "In r²SCAN the band takes another way, or is too irregular for one.", "r²SCAN+rVV10": {"tetragonal_minimum": "none, so the band may pass by other structures", "polarisation_normal_to_the_film_uC_per_cm2": 32.7, "anions'_mean_travel_against_the_cations_A": 0.564, "effective_charge_of_an_anion_over_that_travel_e": -1.96, "images": {"charge_switched_uC_per_cm2": [0.0, 8.3, 17.2, 27.7, 38.9, 49.5, 54.7, 55.2, 57.7, 62.9, 73.7, 85.3, 93.0, 101.0, 108.3], "energy_meV_per_formula_unit": [0.0, 9.0, 26.5, 36.1, 29.0, 16.8, 9.3, 2.8, 8.6, 20.6, 39.1, 47.5, 34.6, 27.7], "largest_force_left_eV_per_A": 0.07}}, "top": {"r²SCAN+rVV10": {"a_b_c_A": [5.202, 5.011, 5.047], "angles_deg": [86.9, 87.1, 87.1], "volume_per_cation_site_A3": 32.76, "by_element": {"Ca": {"coordination": 6.2, "bond_A": 2.251, "bader_charge_e": 1.56}, "Hf": {"coordination": 6.4, "bond_A": 2.105, "bader_charge_e": 2.72}, "O": {"coordination": 3.3, "bond_A": 2.109, "bader_charge_e": -1.36}}, "mean_anion_shifts_from_fluorite_A": {"tetragonal_along_a": 0.301, "polar_along_c": -0.149, "antipolar_along_c": -0.138}, "mean_stress_in_the_plane_GPa": -9.7}, "gap_eV": {"r²SCAN+rVV10": 4.2, "HSE06": 5.34}}}, "with the layers changing roles": {"motion": "The spacer layers turn polar as the polar ones turn into spacers. Halfway is the Pbcn structure, or the tetragonal one where the antipolar shift vanishes.", "barrier_meV_per_formula_unit": {"r²SCAN+rVV10": 49.6, "r²SCAN": 41.1, "PBEsol": 43.2, "LDA": 50.9}, "HSE06_along_the_band": {"about": "The r²SCAN+rVV10 top is image 10, where the start is 0. HSE06 was run on each inner image whose r²SCAN+rVV10 energy over the start is positive and exceeds 80% of HSE06's at that top, and its highest counts as its top. Its own path wasn't relaxed.", "energy_by_image_meV_per_formula_unit": {"2": 17.8, "3": 16.1, "8": 6.0, "9": 23.4, "10": 32.5, "11": 32.1, "the band's end": 33.9}}, "polarisation_uC_per_cm2": {"r²SCAN+rVV10": 54.6, "r²SCAN": 50.9, "PBEsol": 52.8, "LDA": 55.5}, "steepest_slope_as_a_field_there_and_back_MV_per_cm": {"r²SCAN+rVV10": [11.7, 6.0], "PBEsol": [16.3, 7.5], "LDA": [10.4, 6.5]}, "reversed_state's_energy_meV_per_formula_unit": {"r²SCAN+rVV10": 34.4, "r²SCAN": 31.7, "PBEsol": 33.1, "LDA": 37.5}, "no_field": "In r²SCAN the band takes another way, or is too irregular for one.", "antipolar_shift_near_halfway_A": {"r²SCAN+rVV10": 0.04, "r²SCAN": 0.04, "PBEsol": 0.04, "LDA": 0.03}, "r²SCAN+rVV10": {"polarisation_normal_to_the_film_uC_per_cm2": 32.9, "anions'_mean_travel_against_the_cations_A": 0.568, "effective_charge_of_an_anion_over_that_travel_e": -1.96, "images": {"charge_switched_uC_per_cm2": [0.0, 10.6, 21.6, 33.4, 45.2, 53.9, 59.5, 61.0, 68.7, 77.6, 86.4, 98.4, 109.2], "energy_meV_per_formula_unit": [0.0, 12.7, 31.7, 33.8, 22.1, 13.2, 10.4, 15.7, 29.6, 44.4, 49.7, 41.5, 34.4], "largest_force_left_eV_per_A": 0.07}}, "top": {"r²SCAN+rVV10": {"a_b_c_A": [5.221, 5.003, 5.067], "angles_deg": [86.8, 86.7, 87.0], "volume_per_cation_site_A3": 32.94, "by_element": {"Ca": {"coordination": 5.9, "bond_A": 2.265, "bader_charge_e": 1.57}, "Hf": {"coordination": 6.3, "bond_A": 2.097, "bader_charge_e": 2.72}, "O": {"coordination": 3.2, "bond_A": 2.102, "bader_charge_e": -1.36}}, "mean_anion_shifts_from_fluorite_A": {"tetragonal_along_a": 0.324, "polar_along_c": -0.154, "antipolar_along_c": 0.175}, "mean_stress_in_the_plane_GPa": -10.0}, "gap_eV": {"r²SCAN+rVV10": 4.27, "HSE06": 5.44}}}, "across the cation planes": {"motion": "The threefold oxygens go on through a plane of cations, by the Pbcm structure. That moves charge the opposite way to the other two routes.", "barrier_meV_per_formula_unit": {"r²SCAN+rVV10": 137.4, "r²SCAN": 150.5, "PBEsol": 138.3, "LDA": 134.5, "HSE06": 160.5}, "polarisation_uC_per_cm2": {"r²SCAN+rVV10": 64.5, "r²SCAN": 66.1, "PBEsol": 64.8, "LDA": 64.5}, "steepest_slope_as_a_field_there_and_back_MV_per_cm": {"r²SCAN+rVV10": [16.8, 20.4], "r²SCAN": [17.6, 21.6], "PBEsol": [17.2, 21.6], "LDA": [17.4, 22.1]}, "reversed_state's_energy_meV_per_formula_unit": {"r²SCAN+rVV10": 0.8, "r²SCAN": 1.0, "PBEsol": 0.8, "LDA": 0.7}, "r²SCAN+rVV10": {"polarisation_normal_to_the_film_uC_per_cm2": 38.9, "anions'_mean_travel_against_the_cations_A": 0.651, "effective_charge_of_an_anion_over_that_travel_e": -2.02, "images": {"charge_switched_uC_per_cm2": [0.0, 7.3, 17.7, 32.6, 51.0, 72.9, 87.5, 100.6, 112.3, 122.0, 128.9], "energy_meV_per_formula_unit": [0.0, 7.4, 34.1, 83.6, 125.3, 137.7, 123.2, 81.9, 34.8, 7.6, 0.8], "largest_force_left_eV_per_A": 0.07}}, "top": {"r²SCAN+rVV10": {"a_b_c_A": [5.169, 4.938, 4.975], "angles_deg": [88.5, 88.3, 88.2], "volume_per_cation_site_A3": 31.71, "by_element": {"Ca": {"coordination": 5.6, "bond_A": 2.266, "bader_charge_e": 1.57}, "Hf": {"coordination": 6.3, "bond_A": 2.101, "bader_charge_e": 2.71}, "O": {"coordination": 3.1, "bond_A": 2.095, "bader_charge_e": -1.36}}, "mean_anion_shifts_from_fluorite_A": {"tetragonal_along_a": 0.371, "polar_along_c": 0.65, "antipolar_along_c": 0.646}, "mean_stress_in_the_plane_GPa": -10.1}, "gap_eV": {"r²SCAN+rVV10": 3.77, "HSE06": 4.9}}}}, "easiest_uniform_route": {"r²SCAN+rVV10": "by the tetragonal structure", "LDA": "by the tetragonal structure"}, "lowest_free_path_found": {"search": "PET-MAD relaxed 14 paths, towards 3 reversed states. The one that was kept, by its r²SCAN+rVV10 top, began as the route across the cation planes, taken by single rows of oxygen. It has 5 high summits in PET-MAD, of which r²SCAN+rVV10 refined 1.", "barrier_meV_per_formula_unit": {"r²SCAN+rVV10": 22.8, "r²SCAN": 23.9, "PBEsol": 22.4, "LDA": 23.2, "HSE06": 24.3}, "PET-MAD": {"deepest_well_on_the_way_under_both_polar_states_meV_per_formula_unit": 27}, "r²SCAN+rVV10": {"barrier_eV_per_cell": 0.73, "barrier_over_the_lowest_uniform_one": 0.48, "rows_of_oxygen_at_the_top": {"under a fifth of the way": 7, "on their way": 1, "over four fifths of the way": 0}}, "top": {"r²SCAN+rVV10": {"a_b_c_A": [5.16, 4.979, 5.03], "angles_deg": [87.4, 87.8, 87.9], "volume_per_cation_site_A3": 32.23, "by_element": {"Ca": {"coordination": 6.0, "bond_A": 2.276, "bader_charge_e": 1.57}, "Hf": {"coordination": 6.6, "bond_A": 2.105, "bader_charge_e": 2.72}, "O": {"coordination": 3.3, "bond_A": 2.105, "bader_charge_e": -1.36}}, "mean_anion_shifts_from_fluorite_A": {"tetragonal_along_a": 0.337, "polar_along_c": 0.346, "antipolar_along_c": 0.348}, "mean_stress_in_the_plane_GPa": -11.8}, "gap_eV": {"r²SCAN+rVV10": 4.14, "HSE06": 5.32}}}, "changes": {"from": "HfO2 with Ca on 3.12% of the cation sites and compensating vacancies on 1.56% of the O sites, as a (111) film at 0% biaxial strain", "the barrier to uniform reversal by the tetragonal structure, in meV per formula unit": {"r²SCAN+rVV10": -19.5, "HSE06": -30.1, "methods_agree_on_the_sign": "yes"}, "the barrier to uniform reversal with the layers changing roles, in meV per formula unit": "Not compared, as the two cases' bands pass by different structures halfway.", "the barrier to uniform reversal across the cation planes, in meV per formula unit": {"r²SCAN+rVV10": -28.9, "r²SCAN": -26.8, "PBEsol": -28.3, "LDA": -29.2, "HSE06": -32.5, "methods_agree_on_the_sign": "yes"}, "the barrier on the lowest free path found, in meV per formula unit": {"r²SCAN+rVV10": -30.1, "r²SCAN": -28.6, "LDA": -30.5, "HSE06": -26.7, "methods_agree_on_the_sign": "yes"}, "the polarisation that reverses by the tetragonal structure, in μC/cm²": {"r²SCAN+rVV10": 4.8, "r²SCAN": 4.1, "PBEsol": 4.2, "LDA": 4.2, "methods_agree_on_the_sign": "yes"}, "the polarisation that reverses across the cation planes, in μC/cm²": {"r²SCAN+rVV10": -2.1, "r²SCAN": -1.6, "PBEsol": -1.5, "LDA": -1.6, "methods_agree_on_the_sign": "yes"}}, "r²SCAN+rVV10_structure_at_the_top_by_the_tetragonal_structure": {"cell_A": [[10.397, 0.275, 0.265], [0.24, 10.016, 0.265], [0.24, 0.275, 10.088]], "fractional_positions": {"Ca": "0.9976 0.0073 0.0301", "Hf": "0.9938 0.0040 0.5236; 0.0012 0.2356 0.2735; 0.0145 0.2431 0.7810; 0.9877 0.5096 0.0277; 0.9887 0.4908 0.5105; 0.9998 0.7397 0.2770; 0.0250 0.7312 0.7631; 0.2585 0.0099 0.2805; 0.2667 0.0162 0.7911; 0.2382 0.2524 0.0314; 0.2411 0.2546 0.5302; 0.2555 0.5115 0.2829; 0.2744 0.5150 0.7886; 0.2317 0.7518 0.0343; 0.2517 0.7630 0.5274; 0.4884 0.0085 0.0281; 0.4837 0.0049 0.5297; 0.5069 0.2359 0.2789; 0.5126 0.2515 0.7790; 0.4862 0.5132 0.0329; 0.4805 0.4948 0.5199; 0.5072 0.7389 0.2851; 0.5174 0.7456 0.7734; 0.7594 0.0038 0.2791; 0.7572 0.0234 0.7751; 0.7389 0.2459 0.0308; 0.7494 0.2594 0.5274; 0.7538 0.5045 0.2821; 0.7719 0.5145 0.7847; 0.7352 0.7471 0.0370; 0.7577 0.7603 0.5324", "O": "0.1408 0.1195 0.1593; 0.1083 0.1236 0.4057; 0.1498 0.1133 0.6522; 0.1259 0.1294 0.9024; 0.0721 0.3530 0.1202; 0.1484 0.3691 0.3782; 0.0835 0.3572 0.6249; 0.1760 0.3647 0.8706; 0.1317 0.6039 0.1504; 0.1065 0.6224 0.4039; 0.1621 0.6235 0.6554; 0.1196 0.6167 0.9046; 0.0892 0.8477 0.1399; 0.1574 0.8694 0.3811; 0.0926 0.8606 0.6236; 0.1485 0.8667 0.8745; 0.3897 0.1422 0.1531; 0.3544 0.1328 0.4021; 0.3975 0.1428 0.6525; 0.3658 0.1480 0.9027; 0.3227 0.4064 0.1183; 0.4025 0.3847 0.3764; 0.3294 0.3969 0.6279; 0.4320 0.4088 0.8727; 0.3826 0.6460 0.1568; 0.3535 0.6325 0.4027; 0.4119 0.6372 0.6499; 0.3649 0.6513 0.9025; 0.3239 0.9077 0.1134; 0.4075 0.8853 0.3861; 0.3378 0.8946 0.6350; 0.4296 0.9056 0.8682; 0.6351 0.1052 0.1504; 0.6068 0.1029 0.4000; 0.6465 0.1259 0.6498; 0.6121 0.1211 0.9037; 0.5748 0.3503 0.1201; 0.6552 0.3486 0.3695; 0.5876 0.3651 0.6237; 0.6790 0.3564 0.8664; 0.6301 0.6068 0.1539; 0.6049 0.6031 0.4024; 0.6632 0.6313 0.6567; 0.6168 0.6182 0.9050; 0.5728 0.8503 0.1244; 0.6633 0.8449 0.3697; 0.5982 0.8717 0.6270; 0.6867 0.8656 0.8780; 0.8764 0.1477 0.1603; 0.8542 0.1242 0.4062; 0.9007 0.1412 0.6482; 0.8620 0.1310 0.8944; 0.8197 0.4058 0.1118; 0.8989 0.3790 0.3783; 0.8310 0.4007 0.6236; 0.9290 0.4050 0.8699; 0.8840 0.6345 0.1576; 0.8508 0.6254 0.4043; 0.9133 0.6304 0.6456; 0.8702 0.6590 0.8993; 0.8268 0.8900 0.1194; 0.9056 0.8825 0.3868; 0.8505 0.8898 0.6466"}}, "notes_on_the_results": {"doubts": ["On the route with the layers changing roles none of HSE06's inner points lies above the end, so it's given no barrier.", "In PET-MAD the free path passes through a structure 27 meV per formula unit below both polar states. The barrier that is given counts from the start, and the climb out of that structure is larger."]}, "run_times": ["tighter r²SCAN+rVV10 relaxations of the phases in our DFT code, 5 runs (95 atoms): 71 to 130 s each on 8 vCPUs (AMD EPYC, Intel Xeon).", "one route's r²SCAN+rVV10 relaxations and elastic bands in our DFT code, with starts and steps from PET-MAD, 3 runs (95 atoms): 1,065 to 1,708 s each on 8 vCPUs (Intel Xeon).", "a search for paths with PET-MAD, and its r²SCAN+rVV10 saddles in our DFT code, 2 runs (95 atoms): 1,255 to 2,358 s each on 16 vCPUs (AMD EPYC).", "r²SCAN+rVV10 single points in our DFT code, with a search for lower electronic states and Bader charges (95 atoms): 3,469 s on 8 vCPUs (Intel Xeon).", "the phases, bands and saddle relaxed again in r²SCAN, in our DFT code, with steps from PET-MAD (95 atoms): 5,612 s on 8 vCPUs (Intel Xeon).", "tighter r²SCAN relaxations of the phases in our DFT code (95 atoms): 573 s on 8 vCPUs (Intel Xeon).", "r²SCAN single points in our DFT code, with a search for lower electronic states (95 atoms): 693 s on 8 vCPUs (Intel Xeon).", "the phases, bands and saddle relaxed again in PBEsol, in our DFT code, with steps from PET-MAD (95 atoms): 2,160 s on 8 vCPUs (Intel Xeon).", "tighter PBEsol relaxations of the phases in our DFT code (95 atoms): 138 s on 8 vCPUs (AMD EPYC).", "PBEsol single points in our DFT code, with a search for lower electronic states (95 atoms): 185 s on 8 vCPUs (Intel Xeon).", "the phases, bands and saddle relaxed again in LDA, in our DFT code, with steps from PET-MAD (95 atoms): 2,301 s on 8 vCPUs (AMD EPYC).", "tighter LDA relaxations of the phases in our DFT code (95 atoms): 151 s on 8 vCPUs (Intel Xeon).", "LDA single points in our DFT code, with a search for lower electronic states (95 atoms): 226 s on 8 vCPUs (Intel Xeon).", "HSE06 single points in our DFT code, with a search for lower electronic states (95 atoms): 2,812 s on 16 vCPUs (Intel Xeon).", "r²SCAN+rVV10 single points in our DFT code, with a search for lower electronic states and Berry phases (95 atoms): 2,440 s on 8 vCPUs (Intel Xeon).", "r²SCAN single points in our DFT code, with a search for lower electronic states and Berry phases (95 atoms): 2,215 s on 8 vCPUs (AMD EPYC).", "PBEsol single points in our DFT code, with a search for lower electronic states and Berry phases (95 atoms): 943 s on 8 vCPUs (Intel Xeon).", "LDA single points in our DFT code, with a search for lower electronic states and Berry phases (95 atoms): 913 s on 8 vCPUs (Intel Xeon).", "HSE06 single points in our DFT code, with a search for lower electronic states, 4 runs (95 atoms): 15 to 67 s each on one H100."]}